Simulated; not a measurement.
{"formula": "Sm2(CN2)3", "space_group": "C2/m", "property": "surface energy and band edges", "of": {"face": "(1 0 0)", "termination": "N, with C at 0.26 Å beneath it as cut"}, "method": {"name": "r²SCAN on a slab, with HSE06 for the band edges that are marked so", "program": "our DFT code", "known_error": "In our tests on ten faces, ionisation energies were on average 0.4 eV off in HSE06 and 0.8 in r²SCAN, and up to 1.1 and 1.7 too low (MgO), and seven faces' affinities 0.3 and 0.4 eV off on average, and up to 0.9 and 1.2; the surface energy is untested."}, "notes": ["The band edges are the crystal's own, and leave out the face's states in the gap.", "The cut breaks 9.7 Sm–N (2.57 Å) bonds per nm², for the two new faces together.", "The band edges leave out the 4f levels of Sm, which may really lie in the gap and set the ionisation energy or the affinity.", "The slab is bare and stoichiometric. A learned potential (PET-OMat) chose its cut and starting positions, from which r²SCAN relaxed it, with its middle held. A reconstruction may have been missed.", "The remaining notes are on the crystal's structure and ground state.", "Sm is calculated as trivalent, with its 4f electrons held in the core, so their moment and levels are left out. Its PAW file is pslibrary's, regenerated with an added f projector that was set by agreement with VASP.", "Sm's empty 4f level may really lie below the conduction band, and narrow the gap.", "The gap in r²SCAN is usually too narrow, unless a real 4f level lies inside it."], "caution": "The crystal's structure or ground state is in some doubt; see the notes after the results.", "structure": {"cell": {"a": 14.609, "b": 3.891, "c": 5.284, "beta": 96.07}, "sites": [["Sm", "4i", 0.1345, 0, 0.5722], ["C", "2a", 0, 0, 0], ["C", "4i", 0.3281, 0, 0.9048], ["N", "4i", 0.0114, 0, 0.2327], ["N", "4i", 0.3104, 0, 0.67], ["N", "4i", 0.3426, 0, 0.1345]], "relaxed_in": "r²SCAN", "starting_structure": "a calculated one from the Materials Project", "slab": {"atoms": 33, "thickness_A": 21.8, "surface_cell": {"a": 3.89, "b": 5.28, "gamma": 90.0}}}, "values": {"surface_energy_J_per_m2": 0.48, "ionisation_energy_eV": 5.75, "electron_affinity_eV": 2.96, "ionisation_energy_hse06_eV": 6.23, "electron_affinity_hse06_eV": 2.66, "gap_at_face_eV": 2.56, "filled_surface_states_above_valence_top_eV": 0.24, "tensile_surface_stress_averaged_over_directions_N_per_m": 1.5, "outer_atoms_move_out_from_slab_middle_A": {"N": -0.11}}, "ground_state": {"method": "r²SCAN", "program": "our DFT code", "energy_above_hull_meV_per_atom": 0, "magnetic_order_without_4f_moments": "none"}, "notes_on_the_results": {"notes": ["The remaining notes are on the crystal's structure and ground state.", "Learned potentials relaxed some other structures of this formula and put them higher, and DFT didn't calculate them, so one may still be lower."]}, "run_times": {"this_property": ["The learned potential PET-OMat, first guess at the structure, which DFT may not use (11 atoms): 11 s on 4 vCPUs (AMD EPYC).", "The learned potential PET-OMat, screening and relaxations of candidate slabs, 3 runs (at most 128 atoms): from 1.7 min (1 face) to 5.5 min (14 faces) on 16 vCPUs (AMD EPYC), summing to 9.1 min.", "Our DFT code, r²SCAN relaxation in a fixed cell (22 atoms, 20 k-points, cell with vacuum, 5 steps): 20 s on 4 vCPUs (AMD EPYC 9R45).", "Our DFT code, r²SCAN relaxation in a fixed cell, 5 runs (cell with vacuum): from 13 s (33 atoms, 20 k-points, 4 steps) to 41 s (66 atoms, 8 k-points, 7 steps) on 16 vCPUs, summing to 2.4 min.", "Our DFT code, r²SCAN single point, 7 runs: from 8 s (11 atoms, 96 k-points) to 22 s (66 atoms, 3 k-points, cell with vacuum) on 4 vCPUs, summing to 92 s.", "Our DFT code, r²SCAN single point, 5 runs (cell with vacuum): from 10 s (33 atoms, 24 k-points) to 21 s (66 atoms, 8 k-points) on 16 vCPUs, summing to 77 s.", "Our DFT code, r²SCAN single point with band energies, 3 runs (cell with vacuum): from 24 s (33 atoms, 24 k-points, bands at 33 k-points) to 59 s (99 atoms, 8 k-points, bands at 22 k-points) on 16 vCPUs (AMD EPYC), summing to 1.9 min.", "Our DFT code, r²SCAN single point with band energies, 2 runs (11 atoms, bands at 1 k-point): 6 s (72 k-points) and 6 s (48 k-points) on 4 vCPUs (AMD EPYC).", "Our DFT code, HSE06 single point with band energies (11 atoms, 72 k-points, bands at 3 k-points): 52 s on 16 vCPUs (AMD EPYC).", "Our DFT code, HSE06 single point, 3 runs (cell with vacuum): from 70 s (22 atoms, 12 k-points) to 6.8 min (66 atoms, 3 k-points) on 16 vCPUs (AMD EPYC), summing to 12 min.", "Together these used 7.5 vCPU-hours.", "These runs were for 3 cuts of its faces together."]}}